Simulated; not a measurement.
{"material": "amorphous As₃₀Ge₁₁Te₅₉", "nominal_atomic_percent": {"As": 30.0, "Ge": 11.0, "Te": 59.0}, "how_its_cells_were_made": "A learned potential (a NEP) cooled 6 melts of about 100 atoms (starting temperature 1200 K) at 0.7 K/ps, under 0.3 GPa, and another, PET-MAD, annealed them. VASP, in r²SCAN+rVV10 without spin, then relaxed each glass's atoms and volume at 0 K. The melts were cooled under a load, which was chosen to bring six trial glasses near their measured densities. So fast a quench leaves more disorder than a real glass has, and the composition may really crystallise or unmix.", "cell": "Number 4 of 6. One cell's values scatter about the glass's.", "atoms_in_the_cell": {"As": 30, "Ge": 11, "Te": 59}, "structure": {"method": "A learned potential's quench, last relaxed in r²SCAN+rVV10 by our DFT code.", "cubic_cell_side_angstrom": 14.825, "positions_angstrom": {"As": [[10.44, 12.5, 1.48], [8.14, 0.67, 11.51], [6.43, 4.06, 12.96], [0.4, 0.81, 14.65], [6.64, 3.76, 1.6], [8.31, 12.37, 2.71], [10.49, 10.03, 1.08], [5.84, 10.33, 3.68], [14.12, 2.83, 13.74], [12.88, 7.08, 8.59], [8.07, 6.09, 10.35], [6.79, 5.68, 14.8], [7.33, 14.14, 7.98], [4.58, 5.74, 7.99], [4.18, 7.01, 2.36], [4.14, 3.31, 4.49], [4.37, 6.21, 0.02], [13.1, 14.28, 14.59], [14.7, 5.87, 7.41], [3.75, 10.28, 2.3], [10.75, 5.88, 8.15], [13.53, 10.24, 6.99], [3.07, 3.68, 12.07], [1.49, 7.77, 7.26], [5.8, 5.71, 11.23], [9.08, 5.07, 3.11], [1.35, 14.76, 12.5], [5.28, 3.94, 9.54], [11.93, 0.78, 12.85], [1.12, 8.49, 13.13]], "Ge": [[14.61, 12.35, 6.17], [2.57, 10.19, 4.45], [3.51, 1.19, 12.22], [12.2, 1.04, 1.5], [5.42, 5.09, 3.34], [9.65, 0.14, 13.47], [14.22, 8.68, 11.32], [11.71, 4.57, 6.29], [10.11, 0.83, 9.94], [12.82, 10.01, 0.12], [1.17, 10.92, 13.72]], "Te": [[4.6, 8.87, 5.53], [0.32, 2.62, 5.31], [9.55, 12.21, 5.02], [9.75, 0.17, 7.45], [5.21, 14.26, 4.24], [6.4, 10.24, 14.8], [14.56, 12.25, 11.95], [7.4, 0.02, 2.59], [2.75, 6.73, 9.51], [13.05, 12.5, 4.03], [11.45, 3.11, 10.02], [11.6, 11.63, 8.23], [9.67, 1.59, 0.87], [11.06, 9.17, 3.49], [13.03, 2.76, 7.64], [14.81, 11.38, 1.14], [5.56, 9.46, 10.02], [3.07, 12.68, 10.11], [13.52, 6.01, 5.06], [10.14, 3.25, 4.69], [7.37, 6.3, 4.72], [11.83, 13.88, 10.86], [2.52, 4.38, 6.31], [9.14, 12.4, 13.82], [1.48, 3.51, 10.03], [7.6, 3.5, 8.58], [2.39, 3.48, 2.54], [10.04, 8.01, 6.73], [2.35, 12.54, 5.55], [10.65, 7.46, 12.96], [3.29, 12.77, 1.69], [7.73, 12.98, 11.1], [12.31, 0.38, 4.07], [13.48, 3.33, 1.5], [6.71, 7.61, 8.36], [14.01, 7.66, 14.68], [6.01, 1.03, 6.35], [0.36, 8.91, 4.62], [13.65, 6.19, 10.91], [4.3, 8.57, 13.76], [1.72, 6.17, 2.78], [7.35, 11.87, 6.64], [8.99, 3.88, 12.18], [4.27, 11.14, 8.11], [14.69, 1.41, 10.89], [5.46, 0.32, 13.73], [1.64, 0.86, 7.04], [7.18, 8.63, 2.06], [4.53, 2.32, 0.79], [11.22, 6.57, 2.53], [1.43, 4.38, 13.99], [3.42, 12.31, 13.75], [10.04, 9.49, 9.07], [0.54, 9.69, 8.91], [8.07, 8.05, 12.28], [4.14, 0.42, 9.79], [14.4, 14.16, 8.03], [10.37, 5.0, 14.31], [12.33, 10.48, 12.29]]}}, "density": {"method": "The volume that VASP's r²SCAN+rVV10 gave after the learned potential's quench.", "known_error": "It was about 4% under the measured density in 32 chalcogenide glasses and films.", "g_per_cm3": 5.39}, "thermal_conductivity": {"method": "Calculated by the harmonic theory of Allen and Feldman, in r²SCAN+rVV10 without spin, by our plane-wave PAW DFT code. That relaxed the cell's atoms again at its volume, to 0.003 eV/Å, and found its force constants by perturbation theory, at 300 eV and Γ. They were interpolated to 4×4×4 wavevectors. The long-ranged forces of the Born charges are left out in this cell, where the filled and empty levels at that k-point, which may be a defect's, lie within 0.5 eV, and the levels there are smeared by 0.05 eV. A mode's diffusivity sums its couplings to the others by the heat flux, and we gave that sum's delta function a Gaussian's standard deviation of 0.3 meV, which is four spacings of the lower half of the modes. The modes have Bose–Einstein statistics, and the structure is frozen at every temperature. Anharmonicity, the long free paths of sound waves, any electrons' heat and a film's interfaces are left out.", "known_error": "It usually reads low, and it failed its check on changes. For about 35 chalcogenide glasses and films at room temperature, it gave a median of about 0.75 of the measured value, and 0.6 to 1.15 for eight in ten. Most bulk selenides read about 0.7, as did Ge₂Sb₂Te₅, the best-measured film, while one laboratory's films and two Te-rich glasses mostly read high. It followed the changes among bulk Ge–Ga–Se glasses, but among like tellurides it did worse than assuming none. Other temperatures are unchecked, and many such glasses soften or crystallise below 600 K.", "at_300_k_w_per_m_k": 0.127, "along_x_y_and_z_at_300_k_w_per_m_k": [0.128, 0.111, 0.143], "by_temperature_w_per_m_k": {"100 K": 0.12, "150 K": 0.124, "200 K": 0.126, "250 K": 0.127, "300 K": 0.127, "400 K": 0.128, "500 K": 0.128, "600 K": 0.128}}, "run_times": ["r²SCAN+rVV10 relaxation, perturbation theory and Allen–Feldman sums in our DFT code (100 atoms): 3,836 s on 16 vCPUs (AMD EPYC)."]}